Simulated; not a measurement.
{"formula": "Na2S2", "space_group": "P6_3/mmc", "property": "large polarons", "method": {"name": "r²SCAN, by Fröhlich's model and Feynman's solution of it, from the band masses, the Born charges and the vibrations at Γ", "program": "dft", "known_error": "In our tests on six simple semiconductors and halides, the electrons' coupling lay within 20% of the value that follows from measurements in five (listed by Devreese, arXiv:cond-mat/0004497) and was half of it in CuCl (whose measured phonon we took from memory), and holes, edges of d or f bands and compounds of Pb, Bi or Po weren't tested."}, "notes": ["Masses are in electron masses, at the polar phonons' energy from each band edge, and α is the Fröhlich coupling. The model leaves out short-range forces, which can trap a carrier whatever its α.", "The remaining notes are on the crystal's structure and ground state.", "The gap in r²SCAN is typically 20 to 30% too narrow, by our tests."], "values": {"electron_frohlich_coupling": 2.03, "electron_polaron_binding_meV": 60, "electron_polaron_mass_m_e": 0.79, "hole_frohlich_coupling": 3.84, "hole_polaron_binding_meV": 117, "hole_polaron_mass_m_e": 8.5, "mean_longitudinal_polar_phonon_meV": 28}, "structure": {"cell": {"a": 4.457, "c": 10.214}, "sites": [["Na", "2a", 0, 0, 0], ["Na", "2c", "1/3", "2/3", 0.25], ["S", "4f", "1/3", "2/3", 0.6443]], "relaxed_in": "r²SCAN", "starting_structure": "a calculated one from the Materials Project"}, "ground_state": {"method": "r²SCAN", "program": "dft", "energy_above_hull_meV_per_atom": 0, "magnetic_order": "none"}, "notes_on_the_results": {"notes": ["ε∞ is 3.73 and ε₀ is 6.97, and 1/ε∞ − 1/ε₀, as a mean over directions, is 0.125. The longitudinal polar modes that screen most lie between 21 and 35 meV.", "Electrons, at Γ: the conductivity mass is 0.53, and α uses ⟨√m⟩² = 0.54. Summed over the polar modes, α is 2.03, and with a mean phonon of 29 meV the length √(ħ/2mω) is 15.6 Å. The polaron is bound by 59.7 meV, and its mass is 0.79.", "Holes, at Γ: the conductivity mass is 2.5, and α uses ⟨√m⟩² = 1.9, over 2 bands. Summed over the polar modes, α is 3.84, and with a mean phonon of 29 meV the length √(ħ/2mω) is 8.3 Å. The polaron is bound by 117 meV, and its mass is 8.5. With the band's anisotropy, the coupling is taken to add to the polaron's mass as α = 4.73 would in a round band. The bands' mixing, which is left out, would make the polaron heavier. By direction and band, the masses run from about 0.49 to 8.2 or more, so one mass stands for them only roughly."]}, "run_times": {"this_property": ["r²SCAN DFPT Γ-point phonons, permittivity and Born charges with their ground state (8 atoms, 108 k-points, further k-points of its own for the field's response): 18 s on 16 vCPUs (AMD EPYC).", "r²SCAN single point with band energies (8 atoms, 75 k-points, bands at 42 k-points): 9 s on 4 vCPUs (Intel Xeon).", "Together these used 5.4 vCPU-minutes."]}}